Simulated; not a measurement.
{"material": "amorphous SiO₂/largely crystalline HfO₂ with an oxide layer of 50% Ge and 50% V, at 3.6×10¹⁴ cations/cm²", "family": "thinner and thicker dipole layers between amorphous silica and largely crystalline hafnia", "design": {"dopant": "V", "codopant": "Ge", "share": 50, "cations": 4}, "added_cations_1e14_per_cm2": {"Ge": 1.81, "V": 1.81}, "method": "Learned potentials made this structure. NEP89 quenched the two films, and PET-MAD relaxed them, and then, with every mass set to 25 u, melted the middle of the stack at 5000 K, held it at 3200 K for 4.5 ps, cooled it to 1400 K in 9 ps and then to 100 K, and relaxed it. r²SCAN at 500 eV (PAW, Γ point, dipole correction) then relaxed it for up to 12 steps, towards 0.12 eV/Å. Atoms tagged 0 stayed where the potentials put them, and those tagged 2 moved as one body. The undoped stacks' and crystalline oxides' values were calculated beforehand in the DFT code, with the same PAW files. A threshold shift is the vacuum step of a blank, which is the same stack with a layer of HfO₂, less this stack's. The blank's layer has as many cations as this one. What HSE06 adds to the blank is taken from a blank with eight. No cell was tested for whether bonds still join the silica to the hafnia.", "check_against_measurements": "At this dose the method failed its check. With La, Al and Y, mean shifts from the blank were 0.165 V off, where predicting no shift gives 0.166, though the three came out in the measured order. From the stack with no layer, which wasn't the check's zero, they were 0.05 V off. The measured values were interpolated or scaled from other doses, and the other elements and quantities are unchecked at this one. No measured shift was compared for Ge. No measured shift was compared for V.", "limits": "There is no silicon channel, gate metal or fixed charge, and the layer was put at the interface by hand. The potentials have no explicit long-range electrostatics. PET-MAD's energies favour large dipoles more than r²SCAN's do, so it probably exaggerates differences between layers. The slab's free faces can set its gap. The melt's height is fixed by an assumed volume for each oxide, which the added thickness mostly repeats.", "note": "This is one small glass. Its step scatters from glass to glass by 0.6 to 1.2 V, depending on the layer, so only the mean of many is a prediction. A state's shares are as the DFT code divides it among the atoms, and another division would give other shares.", "zero_of_the_shifts": "The blank only adds HfO₂ to HfO₂, which should shift nothing, yet its vacuum step lies 0.21 ± 0.05 V from that of the stack with no layer, for an unknown cause. So the zero of these shifts is unsure by about that much, and those from the blank were mostly more negative than the measured ones. This layer's mean shift is negative from the blank and positive from the stack with no layer, so the calculation doesn't show which way it moves a threshold.", "threshold_shift_of_all_cells_V": {"mean": -0.14, "standard_error": 0.072, "cells": 121, "mean_from_the_stack_with_no_layer": 0.063}, "r2SCAN": {"vacuum_step_hafnia_less_silica_eV": -1.358, "slab_gap_eV": 2.702, "highest_filled_state_shares": {"Si": 0.0, "O": 0.95, "Hf": 0.05, "Ge": 0.0, "V": 0.0}, "lowest_empty_state_shares": {"Si": 0.0, "O": 0.23, "Hf": 0.04, "Ge": 0.0, "V": 0.73}, "threshold_shift_V": 0.692, "largest_force_left_eV_per_angstrom": 0.084, "dopants": {"Ge": {"effective_coordination_number": 4.46, "oxygen_bond_angstrom": 1.796, "share_of_its_oxygens_on_Si": 0.33, "share_of_its_oxygens_on_Hf": 0.67}, "V": {"effective_coordination_number": 3.97, "oxygen_bond_angstrom": 1.759, "share_of_its_oxygens_on_Si": 0.1, "share_of_its_oxygens_on_Hf": 0.8}}, "Si_O_Si_bridges": 45, "oxygens_on_one_Si": 6, "O_O_bonds": 0}, "structure_from_the_learned_potentials": {"cell_angstrom": [10.5, 10.5, 28.0], "elements": "Si O Si O O O O O O Si O O Si O O O Si O O O Si O O O Si O O O O O Si O Si Si Si Si Si Si O O O O O Si Si O O O Si O O Si O Si Si O O Si O Si O O O O Si O O O O O Si O O O O Hf O O O O Hf O O Hf O Hf Hf O O O O O Hf O Hf O Hf O Hf Hf Hf O Hf O Hf O Hf O Hf O O Hf O O Hf O Hf O O O O O O Hf Hf Hf Hf O O O O Hf O O O O O O O O O Hf O O O O O O O O Ge O Ge O V O V", "tags": "1101011001111011100000001111101011110001110010010010100110011011100100011222211212221212111121121112121222112221121122111211122112222222111122121111111111111", "positions_angstrom": [[0.414, 4.743, 12.622], [8.326, 1.553, 13.045], [9.562, 9.841, 6.481], [9.242, 7.52, 12.99], [8.583, 8.67, 5.873], [1.967, 4.795, 12.136], [1.791, 1.265, 11.969], [3.155, 3.699, 8.036], [9.185, 4.072, 5.776], [3.219, 5.634, 11.5], [3.063, 0.684, 9.666], [10.128, 10.339, 11.744], [7.503, 8.294, 9.704], [2.905, 9.26, 7.768], [2.686, 8.68, 10.337], [5.728, 3.528, 9.783], [2.356, 9.795, 9.223], [1.441, 1.63, 7.471], [7.373, 2.01, 5.955], [2.531, 6.176, 7.486], [7.741, 3.559, 6.407], [5.068, 5.57, 7.765], [2.299, 7.861, 5.545], [6.284, 1.317, 8.227], [0.857, 0.194, 12.732], [1.491, 2.798, 9.8], [8.599, 9.482, 9.878], [4.644, 4.958, 11.898], [6.427, 0.324, 11.874], [8.574, 0.166, 7.497], [5.798, 9.374, 11.8], [7.752, 3.458, 8.062], [2.909, 8.646, 11.938], [6.878, 2.58, 9.119], [5.108, 3.524, 11.3], [7.247, 1.704, 11.902], [7.122, 0.737, 6.97], [2.515, 6.272, 5.868], [0.587, 4.054, 7.491], [1.754, 9.321, 12.873], [6.208, 2.898, 12.288], [3.267, 5.631, 9.876], [2.121, 0.061, 5.567], [1.067, 1.28, 5.902], [9.398, 6.974, 11.482], [4.037, 5.784, 5.391], [10.129, 0.573, 5.568], [0.741, 10.046, 9.373], [3.575, 5.255, 8.32], [0.416, 9.106, 6.992], [8.794, 2.884, 15.412], [7.108, 8.424, 6.571], [10.396, 3.266, 12.89], [5.492, 5.781, 6.205], [1.964, 9.177, 6.442], [6.073, 8.75, 10.324], [4.253, 9.49, 12.21], [1.657, 3.068, 8.208], [7.347, 8.009, 8.131], [2.509, 1.848, 10.665], [8.048, 7.016, 10.559], [6.373, 9.893, 6.412], [3.12, 7.07, 12.247], [3.776, 2.642, 11.212], [10.128, 9.467, 10.391], [0.985, 2.749, 5.193], [1.237, 5.369, 5.32], [7.759, 2.026, 10.375], [6.233, 7.219, 5.939], [6.572, 4.59, 5.879], [0.334, 4.105, 5.89], [6.47, 8.35, 12.871], [0.799, 4.929, 17.468], [2.507, 8.112, 20.986], [0.744, 3.178, 22.801], [4.256, 6.998, 21.273], [6.002, 5.592, 20.787], [0.802, 1.406, 19.131], [4.241, 1.408, 19.2], [7.76, 0.372, 22.738], [5.952, 0.21, 18.648], [4.252, 3.182, 22.8], [0.75, 0.37, 22.744], [4.25, 1.747, 21.275], [5.983, 9.31, 17.106], [0.756, 6.995, 21.28], [1.59, 5.312, 15.691], [7.748, 3.181, 22.797], [7.716, 9.508, 18.92], [7.783, 1.479, 19.081], [9.621, 8.798, 17.389], [3.096, 6.114, 16.814], [9.498, 4.331, 22.374], [4.942, 7.75, 15.148], [6.004, 5.464, 18.727], [2.494, 0.335, 20.79], [9.566, 10.49, 18.728], [8.817, 6.289, 16.816], [7.997, 2.517, 17.289], [2.498, 4.33, 22.375], [2.561, 0.02, 18.707], [6.0, 2.863, 20.979], [9.289, 6.904, 14.879], [4.248, 5.622, 22.741], [0.746, 1.745, 21.272], [4.262, 8.43, 22.801], [7.648, 8.084, 17.492], [0.283, 5.568, 14.061], [6.001, 4.332, 22.369], [7.756, 8.431, 22.799], [6.006, 8.115, 20.978], [4.342, 7.985, 17.277], [2.436, 3.351, 18.265], [9.499, 5.591, 20.794], [2.666, 5.296, 18.636], [6.032, 6.763, 17.257], [9.509, 9.583, 22.37], [9.51, 8.113, 20.986], [9.629, 1.153, 17.117], [4.184, 6.733, 19.101], [2.728, 1.279, 17.102], [0.761, 8.428, 22.807], [7.829, 8.376, 15.36], [0.79, 2.616, 17.316], [9.396, 5.381, 18.486], [7.751, 1.747, 21.268], [6.009, 9.58, 22.37], [7.822, 6.722, 19.165], [7.274, 6.149, 14.378], [6.003, 0.338, 20.787], [7.747, 5.624, 22.746], [7.756, 6.998, 21.274], [4.253, 0.372, 22.743], [2.497, 2.859, 20.989], [9.504, 0.338, 20.783], [2.492, 5.587, 20.791], [0.608, 7.19, 15.971], [4.27, 9.414, 18.818], [4.543, 4.17, 18.493], [0.824, 9.409, 18.981], [0.75, 5.62, 22.751], [2.507, 9.581, 22.375], [4.07, 3.312, 16.035], [9.498, 2.865, 20.981], [2.397, 8.788, 17.22], [10.489, 7.912, 10.715], [7.45, 4.296, 18.105], [0.734, 6.785, 18.956], [5.904, 1.831, 17.281], [0.244, 0.822, 14.104], [9.602, 2.2, 14.03], [9.639, 3.416, 18.219], [0.772, 8.105, 17.627], [1.277, 3.378, 15.52], [6.47, 7.627, 14.448], [9.969, 5.462, 11.53], [4.067, 2.574, 17.439]]}, "structure_after_r2SCAN": {"cell_angstrom": [10.5, 10.5, 28.0], "elements": "Si O Si O O O O O O Si O O Si O O O Si O O O Si O O O Si O O O O O Si O Si Si Si Si Si Si O O O O O Si Si O O O Si O O Si O Si Si O O Si O Si O O O O Si O O O O O Si O O O O Hf O O O O Hf O O Hf O Hf Hf O O O O O Hf O Hf O Hf O Hf Hf Hf O Hf O Hf O Hf O Hf O O Hf O O Hf O Hf O O O O O O Hf Hf Hf Hf O O O O Hf O O O O O O O O O Hf O O O O O O O O Ge O Ge O V O V", "tags": "1101011001111011100000001111101011110001110010010010100110011011100100011222211212221212111121121112121222112221121122111211122112222222111122121111111111111", "positions_angstrom": [[0.606, 4.554, 12.519], [8.44, 1.397, 12.983], [9.562, 9.841, 6.481], [9.65, 7.382, 12.879], [8.583, 8.67, 5.873], [2.163, 4.598, 12.084], [1.931, 1.11, 11.874], [3.155, 3.699, 8.036], [9.185, 4.072, 5.776], [3.339, 5.54, 11.481], [3.2, 0.715, 9.578], [10.286, 10.131, 11.753], [7.647, 8.193, 9.696], [2.905, 9.26, 7.768], [2.901, 8.735, 10.373], [5.793, 3.494, 9.803], [2.485, 9.805, 9.238], [1.441, 1.63, 7.471], [7.373, 2.01, 5.955], [2.531, 6.176, 7.486], [7.741, 3.559, 6.407], [5.068, 5.57, 7.765], [2.299, 7.861, 5.545], [6.284, 1.317, 8.227], [1.039, 0.046, 12.682], [1.558, 2.774, 9.808], [8.749, 9.381, 9.842], [4.777, 4.912, 11.892], [6.473, 0.276, 11.803], [8.574, 0.166, 7.497], [6.023, 9.256, 11.839], [7.752, 3.458, 8.062], [3.102, 8.545, 11.964], [6.922, 2.551, 9.119], [5.217, 3.459, 11.326], [7.341, 1.623, 11.862], [7.122, 0.737, 6.97], [2.515, 6.272, 5.868], [0.587, 4.054, 7.491], [1.962, 9.219, 12.905], [6.33, 2.827, 12.296], [3.337, 5.623, 9.872], [2.121, 0.061, 5.567], [1.067, 1.28, 5.902], [9.661, 6.841, 11.361], [4.037, 5.784, 5.391], [10.129, 0.573, 5.568], [0.878, 10.04, 9.385], [3.575, 5.255, 8.32], [0.416, 9.106, 6.992], [9.149, 2.763, 15.296], [7.108, 8.424, 6.571], [10.53, 3.085, 12.699], [5.492, 5.781, 6.205], [1.964, 9.177, 6.442], [6.233, 8.599, 10.374], [4.506, 9.213, 12.353], [1.657, 3.068, 8.208], [7.347, 8.009, 8.131], [2.622, 1.822, 10.622], [8.268, 6.904, 10.494], [6.373, 9.893, 6.412], [3.146, 6.951, 12.235], [3.873, 2.595, 11.241], [10.281, 9.356, 10.344], [0.985, 2.749, 5.193], [1.237, 5.369, 5.32], [7.838, 1.977, 10.34], [6.233, 7.219, 5.939], [6.572, 4.59, 5.879], [0.334, 4.105, 5.89], [6.934, 8.361, 12.847], [1.406, 4.701, 17.282], [3.148, 7.847, 20.827], [1.384, 2.913, 22.642], [4.896, 6.733, 21.114], [6.642, 5.326, 20.628], [1.427, 1.166, 18.954], [4.854, 1.177, 19.037], [8.401, 0.106, 22.579], [6.567, -0.02, 18.503], [4.892, 2.917, 22.641], [1.391, 0.104, 22.585], [4.89, 1.482, 21.116], [6.592, 9.091, 16.989], [1.396, 6.73, 21.121], [2.132, 5.109, 15.498], [8.388, 2.916, 22.638], [8.347, 9.291, 18.792], [8.419, 1.238, 18.948], [10.231, 8.596, 17.216], [3.677, 5.869, 16.624], [10.139, 4.066, 22.216], [5.461, 7.57, 15.042], [6.621, 5.244, 18.566], [3.135, 0.07, 20.631], [10.192, 10.283, 18.557], [9.422, 6.092, 16.676], [8.579, 2.316, 17.189], [3.138, 4.065, 22.216], [3.17, -0.215, 18.547], [6.64, 2.598, 20.821], [9.826, 6.792, 14.773], [4.889, 5.357, 22.582], [1.386, 1.48, 21.114], [4.903, 8.165, 22.642], [8.254, 7.87, 17.385], [0.575, 5.303, 13.996], [6.641, 4.067, 22.21], [8.396, 8.166, 22.64], [6.647, 7.85, 20.819], [4.943, 7.761, 17.139], [3.047, 3.12, 18.111], [10.139, 5.326, 20.635], [3.282, 5.061, 18.449], [6.651, 6.547, 17.102], [10.149, 9.318, 22.211], [10.15, 7.848, 20.827], [10.226, 0.965, 16.945], [4.804, 6.492, 18.934], [3.334, 1.049, 16.939], [1.401, 8.162, 22.648], [8.369, 8.235, 15.264], [1.413, 2.388, 17.128], [10.027, 5.15, 18.33], [8.392, 1.482, 21.11], [6.649, 9.315, 22.211], [8.441, 6.496, 19.016], [7.774, 6.026, 14.261], [6.644, 0.073, 20.628], [8.387, 5.358, 22.588], [8.396, 6.733, 21.115], [4.893, 0.106, 22.584], [3.138, 2.594, 20.83], [10.145, 0.072, 20.624], [3.133, 5.322, 20.632], [1.207, 7.001, 15.8], [4.88, 9.182, 18.686], [5.166, 3.952, 18.293], [1.434, 9.172, 18.83], [1.39, 5.355, 22.592], [3.148, 9.315, 22.216], [4.693, 3.052, 15.862], [10.138, 2.6, 20.822], [3.011, 8.565, 17.068], [10.698, 7.793, 10.538], [8.09, 4.089, 18.005], [1.36, 6.548, 18.787], [6.518, 1.606, 17.162], [0.431, 0.695, 14.036], [9.783, 2.036, 13.875], [10.272, 3.193, 18.068], [1.383, 7.883, 17.466], [1.853, 3.176, 15.326], [7.0, 7.51, 14.365], [10.21, 5.321, 11.415], [4.679, 2.349, 17.28]]}, "run_times": ["melt and quench of 2 cells with the learned potential PET-MAD, 64 runs (157 atoms): 1,964 to 4,456 s each on 4 vCPUs (AMD EPYC, Intel Xeon).", "r²SCAN relaxation, 128 runs (157 atoms): 90 to 927 s each on 16 vCPUs (AMD EPYC, Intel Xeon).", "HSE06 single point, 4 runs (157 atoms): 409 to 701 s each on 16 vCPUs (AMD EPYC)."]}